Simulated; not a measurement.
{"formula": "Sc7Ir2S2", "space_group": "Imm2", "property": "electric field gradients and quadrupole couplings", "method": {"name": "r²SCAN", "program": "dft", "known_error": "These runs use's own PAW data, which differ from the ground state's."}, "notes": ["The gradients are for atoms at rest. Vzz is the tensor's principal value of largest size. A coupling is the size of eQVzz/h, for the isotope's tabulated quadrupole moment Q (Stone, IAEA, INDC(NDS)-0833, 2021). A site's number counts its element's sites in the structure's order.", "Spin–orbit coupling is left out, which can move the gradients at and beside Ir. In our tests it moved some heavy elements' by next to nothing, and Bi's in Bi₂Se₃ by over half."], "caution": "Some of these results are doubtful; see the notes after them.", "structure": {"cell": {"a": 3.656, "b": 13.747, "c": 8.47}, "sites": [["Sc", "2a", 0, 0, 0], ["Sc", "4d", 0, 0.1199, 0.4088], ["Sc", "4d", 0, 0.3191, 0.6302], ["Sc", "4d", 0, 0.3653, 0.2502], ["Ir", "4d", 0, 0.2368, 0.9317], ["S", "2a", 0, 0, 0.655], ["S", "2b", 0, 0.5, 0.7517]], "relaxed_in": "r²SCAN", "starting_structure": "a calculated one, made by putting other elements into a structure from the Materials Project or the Crystallography Open Database and relaxing it with the learned potential PET-OMat"}, "values": {"sites": {"Sc1": {"Vzz_1e21_V_per_m2": 3.51, "asymmetry": 0.69, "isotope": "45Sc", "quadrupole_coupling_size_MHz": 18.7, "highest_NQR_line_MHz": 3.8}, "Sc2": {"Vzz_1e21_V_per_m2": 2.92, "asymmetry": 0.43, "isotope": "45Sc", "quadrupole_coupling_size_MHz": 15.5, "highest_NQR_line_MHz": 3.27}, "Sc3": {"Vzz_1e21_V_per_m2": 2.19, "asymmetry": 0.51, "isotope": "45Sc", "quadrupole_coupling_size_MHz": 11.6, "highest_NQR_line_MHz": 2.43}, "Sc4": {"Vzz_1e21_V_per_m2": 0.93, "asymmetry": 0.35, "isotope": "45Sc", "quadrupole_coupling_size_MHz": 4.95, "highest_NQR_line_MHz": 1.05}, "Ir": {"Vzz_1e21_V_per_m2": -37.8, "asymmetry": 0.81, "Vzz_axis": "at 87° to its shortest bond (to Sc)", "isotope": "191Ir", "quadrupole_coupling_size_MHz": 746, "highest_NQR_line_MHz": 411}, "S1": {"Vzz_1e21_V_per_m2": 1.83, "asymmetry": 0.59, "isotope": "33S", "quadrupole_coupling_size_MHz": 3.07, "highest_NQR_line_MHz": 1.62}, "S2": {"Vzz_1e21_V_per_m2": 1.08, "asymmetry": 0.56, "isotope": "33S", "quadrupole_coupling_size_MHz": 1.81, "highest_NQR_line_MHz": 0.952}}}, "ground_state": {"method": "r²SCAN", "program": "dft", "energy_above_hull_meV_per_atom": 34, "magnetic_order": "none"}, "notes_on_the_results": {"notes": ["By Löwdin's projections in the DFT code, Ir's d orbitals hold 8.13 electrons, and dxy + dx²−y² − (dxz + dyz)/2 − dz² is +0.02, with z along the axis of Vzz. These counts move charge from anions to cations, so they compare only between sites with like neighbours, and to about 0.03 electron. A positive imbalance makes Vzz more positive, but uneven p orbitals, which aren't counted, often outweigh it.", "The gradient at Ir is less sure than the known error says.", "At Sc1, Sc2, Sc3, Sc4, S1 and S2, a coarser mesh of k-points may change the gradient by up to a quarter, or by 0.04 × 10²¹ V/m² where it is small.", "Where the asymmetry is near 1, Vzz's sign and axis say little."]}, "run_times": {"this_property": ["r²SCAN single point with electric field gradients (11 atoms, 864 k-points): 1.7 min on 4 vCPUs (Intel Xeon).", "r²SCAN single point with electric field gradients on a coarser k-mesh as a check (11 atoms, 432 k-points): 63 s on 4 vCPUs (Intel Xeon).", "r²SCAN single point (11 atoms, 432 k-points): 80 s on 4 vCPUs (AMD EPYC).", "Together these used 16 vCPU-minutes."]}}